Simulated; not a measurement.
{"formula": "Fe2GeO4", "space_group": "Fd-3m", "property": "relaxed structure and ground state", "method": {"name": "HSEsol", "program": "dft", "in_general": "The crystal is relaxed with density functional theory in a plane-wave PAW code, using HSEsol, a hybrid of PBEsol with a quarter of exact exchange at short range, with spin. DFT starts from a learned potential's guess (PET-MAD or PET-OMat) where that lies near the starting structure, and from the starting structure too where the guess goes far. A few collinear magnetic orders are tried wherever a moment survives, and the relaxation keeps the starting symmetry unless such an order lowers it. All this is at 0 K, for perfectly ordered crystals, without zero-point energy, spin–orbit coupling, a Hubbard U or long-range dispersion forces. Here r²SCAN relaxes each crystal first and searches its magnetic orders. HSEsol then relaxes it again on a coarser k-mesh, and its energy is corrected to the usual mesh by the change that r²SCAN shows between the two. In HSE06, where we tested it, that leaves an error of about 2 meV per atom in an insulator, and up to 20 in a metal. Where both functionals give a crystal no moments and a gap of over 0.15 eV, and r²SCAN shows that the coarser mesh displaces its structure, that is corrected in the same way.", "caveats": ["HSEsol keeps HSE06's screening length, which HSE06's authors chose partly by its agreement with 13 solids' measured band gaps, and this crystal may have been among them."]}, "structure": {"origin_choice": 2, "cell": {"a": 8.343}, "sites": [["Fe", "16c", 0, 0, 0], ["Ge", "8b", 0.375, 0.375, 0.375], ["O", "32e", 0.2529, 0.2529, 0.2529]], "relaxed_in": "HSEsol", "starting_structure": "a measured one from the Crystallography Open Database", "before_relaxation": {"space_group": "Fd-3m", "origin_choice": 2, "cell": {"a": 8.413}, "sites": [["Fe", "16c", 0, 0, 0], ["Ge", "8b", 0.375, 0.375, 0.375], ["O", "32e", 0.2534, 0.2534, 0.2534]]}}, "values": {"volume_Å3_per_atom": 10.37, "density_g_per_cm3": 5.68, "formation_energy_eV_per_atom": -1.722, "band_gap_eV": 2.05, "least_direct_gap_eV": 2.05, "magnetic_order": "antiferromagnetic", "net_spin_moment_μB_per_formula_unit": 0.0, "largest_atomic_spin_moment_μB": 3.46}, "measured": ["Measured at an unlisted temperature: a = 8.413 Å (Welch et al., Mineralogical Magazine, 2001; COD 9009520). The relaxed volume is 2.5% smaller. In the measured cell, the relaxed fractional coordinates put every atom within 0.01 Å of its measured place."], "notes_on_the_results": {"notes": ["Relaxed Fe₂GeO₄: space group Fd-3m, 14 atoms in the primitive cell, 10.37 Å³ per atom, 5.68 g/cm³", "Neighbours: Fe has 6 O at 2.11 Å [FeO₆ octahedron]. Ge has 4 O at 1.76 Å [GeO₄ tetrahedron]. O has 1 Ge at 1.76 Å and 3 Fe at 2.11 Å. The shortest Fe–Fe distance is 2.95 Å, Fe–Ge 3.46 Å and Ge–Ge 3.61 Å.", "Formation energy: −1.722 eV per atom, from ferromagnetic bcc Fe (space group Im-3m), Ge (space group Fd-3m) and O₂ molecules.", "Magnetism: antiferromagnetic, with no net moment. Spins are opposed in 2/3 of the Fe–Fe pairs at 2.95 Å. The moments within atomic spheres, whose radii are about 0.4 of each atom's shortest bond and so grow with it, are Fe ±3.46 μB. r²SCAN's lowest order has no gap, so the orders were also searched in r²SCAN with a U, and its best with opposed spins was then relaxed in HSEsol, as were parallel spins. In HSEsol it lies 8.3 meV per Fe below them. In r²SCAN itself, the best order with opposed spins lies 5.4 meV per Fe above parallel spins.", "r²SCAN had relaxed the crystal to 10.52 Å³ per atom.", "Band gap (HSEsol): 2.05 eV, direct. That is in the zone of the magnetic cell, which is twice as large as the crystal's primitive cell and folds its bands. On this structure r²SCAN's gap is 0.47 eV, and direct."]}, "run_times": {"this_calculation": ["r²SCAN single point, 11 runs (spin-polarised): from 11 s (14 atoms, 5×5×5 k-mesh, light settings) to 97 s (28 atoms, 64 k-points) on 4 vCPUs, summing to 8.2 min.", "r²SCAN single point, 5 runs (spin-polarised): from 11 s (14 atoms, 864 k-points) to 3.5 min (28 atoms, 338 k-points) on 16 vCPUs, summing to 7.3 min.", "r²SCAN relaxation, 2 runs (spin-polarised): 20 s (14 atoms, 7×7×7 k-mesh, 4 steps) and 81 s (28 atoms, 64 k-points, 5 steps) on 16 vCPUs (AMD EPYC).", "r²SCAN single point, 3 runs: from 5 s (14 atoms, 5×5×5 k-mesh, light settings) to 26 s (28 atoms, 64 k-points, spin-polarised) on 4 vCPUs, summing to 52 s.", "r²SCAN single point (28 atoms, 338 k-points, spin-polarised): 48 s on 16 vCPUs (Intel Xeon).", "r²SCAN relaxation (28 atoms, 338 k-points, spin-polarised, 7 steps): 71 s on 16 vCPUs (AMD EPYC).", "r²SCAN+U single point, 13 runs: from 4 s (14 atoms, 4×4×4 k-mesh, light settings) to 62 s (28 atoms, 32 k-points, spin-polarised, light settings) on 4 vCPUs (Intel Xeon), summing to 6.5 min.", "r²SCAN+U single point (28 atoms, 216 k-points, spin-polarised): 7.6 min on 16 vCPUs (Intel Xeon).", "r²SCAN+U search for the lowest filling of the orbitals, 2 runs (spin-polarised, light settings): 2.2 min (28 atoms, 8 k-points) and 7.5 min (14 atoms, 16 k-points) on 4 vCPUs (Intel Xeon).", "HSEsol single point, 6 runs (28 atoms, 64 k-points, spin-polarised): 5.2 to 13 min each on 32 vCPUs, summing to 49 min.", "PBEsol+U single point, 6 runs (28 atoms, spin-polarised): from 9 s (8 k-points) to 34 s (16 k-points) on 4 vCPUs (Intel Xeon), summing to 1.9 min.", "PBEsol+U search for the lowest filling of the orbitals, 3 runs (28 atoms, spin-polarised, light settings): from 50 s (8 k-points) to 7.1 min (16 k-points) on 4 vCPUs (Intel Xeon), summing to 15 min.", "HSEsol relaxation, 3 runs (28 atoms, 64 k-points, spin-polarised): from 16 min (4 steps) to 32 min (5 steps) on 32 vCPUs (Intel Xeon), summing to 77 min.", "r²SCAN single point with band energies, 2 runs (28 atoms, 294 k-points, spin-polarised): 2.1 min (bands at 17 k-points) and 2.8 min (bands at 67 k-points) on 16 vCPUs.", "HSEsol single point with band energies (28 atoms, 32 k-points, bands at 4 k-points, spin-polarised): 8.1 min on 16 vCPUs (Intel Xeon).", "Together these used 78 vCPU-hours."]}}